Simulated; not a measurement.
{"formula": "C", "crystal": "diamond", "space_group": "Fd-3m", "property": "how much a point defect lowers the lattice thermal conductivity", "of": {"defect": "Al on C's site", "site": "8a (0.125, 0.125, 0.125)", "charge": -1, "unpaired_electrons": 0, "guest's_distance_from_that_site_in_r²SCAN_Å": 0.0, "masses_amu": {"Al": 27.0, "C": 12.0}, "1e20_per_cm3_as_percent_of_the_atoms": 0.056}, "series": ["Defects on C's site in diamond, at a charge of −1, as scatterers of heat", "Al on C's site in diamond, at each charge, as a scatterer of heat", "Al on C's site in different crystals, at a charge of −1, as a scatterer of heat"], "method": {"programs": "VASP 6.6.1 for the forces, phono3py 4.13 for three-phonon scattering and the Boltzmann equation, FourPhonon 1.3 for four-phonon scattering, and our own scripts for the sum over the three lowest branches, isotope scattering (by Tamura's formula), relaxations, force constants and T-matrix", "steps": ["The defect's spin and starting structure were taken from a separate search of ours in VASP, among several structures. By that search's energies in r²SCAN, set against HSE06's band edges, this is its stable charge for Fermi levels from 1.23 to 5.3 eV above the valence-band top, in a gap of 5.3 eV.", "It was relaxed in r²SCAN in supercells of 64 and 216 sites, and from r²SCAN's structure in HSE06 and in PBEsol in 64, each at that method's own lattice constants, in a uniform background charge. Since one k-point can distort a defect in the small supercell, r²SCAN relaxed it there with 4 symmetric ones, and the force that one alone then leaves was taken out of the other two methods' relaxations. Its distances and stretching constants are given for the large supercell in r²SCAN, and for the small one in the other two.", "In each of those, force constants were calculated for the guest and its first neighbours, and for any far-moved or spin-bearing atoms and their neighbours, by moves of ±0.02 Å, with symmetry used for equivalent atoms. In r²SCAN's small supercell that was done for the nearest 17 atoms, out to about the second neighbours, and every method takes the outer ones' part from there. HSE06 and PBEsol take the change from the small supercell to the large one from r²SCAN. Further out, to about 7 Å, the change in the force constants comes from the defect's strain and the pure crystal's third-order constants.", "Each phonon's rate of scattering is the T-matrix's, which holds to all orders for one defect in an endless crystal (after Mingo and others, 2010). It's averaged over the defect's orientations, multiplied by the concentration, and added to the phonon's other rates. A rate that is given for a frequency is a weighted mean over the phonons within about 12% of it, each scaled to it as the fourth power (or within about 20% and as the square, for the pure crystal's). So near a sharp resonance it can be far from the rate at that very frequency. Mass and bonds interfere, so their separate parts don't add up to the whole. A resonance here is a frequency at which one scattering channel's phase shift rises through an odd multiple of π/2, where that channel scatters as strongly as it can. It may be sharp or very broad, and is counted only if the shift goes on by at least 0.1π before it falls back. The shifts are found with the crystal's spectrum smoothed over about 0.2% of its highest frequency, so a resonance that needs a sharper feature of that spectrum, such as a flat band's edge, isn't counted. In 200 tests on coarser grids of frequencies and wavevectors, 96% gave the same result within 3%. In the others the lowest resonance moved by up to 60%, or was found on only one grid.", "The pure crystal was relaxed in each method, at 0 K and with no thermal expansion. HSE06's was relaxed in r²SCAN with the hybrid's change in the forces and stress added, as found in a supercell of 64 atoms.", "Its harmonic force constants come from moving each atom by ±0.02 Å, in r²SCAN in a supercell of 216 atoms. HSE06's and PBEsol's are those, plus the method's own difference from r²SCAN in 64 atoms. Each supercell has one k-point, away from Γ, and a cutoff of 420 eV.", "Its third- and fourth-order constants were fitted to the forces in small, randomly shaken supercells, in r²SCAN and in PBEsol. HSE06 has no fit of its own. It takes r²SCAN's, with the third order multiplied by 1.06, the ratio of the two methods' cubic forces in one shaken supercell.", "The conductivity is the lattice's alone, with three-phonon, four-phonon and natural isotope scattering, and is a mean over directions unless one is named. Relaxation times were summed over a mesh of 29,791 wavevectors, except in the three lowest branches, which our own script summed over 6,000 distinct ones that crowd towards Γ. There the three- and four-phonon rates are interpolated, with the three-phonon ones near Γ calculated on meshes two and four times as fine. For longer waves than were calculated, both are taken to fall as the square of the frequency. What the full solution of the Boltzmann equation adds to the relaxation times' result was taken from a mesh of 9,261 wavevectors, and the tunnelling between branches was added."], "known_error": "This method missed our pass mark against measurements at 300 K. For 11 impurities that give few free carriers, r²SCAN's added thermal resistivity is typically off by a factor of 1.6, either way, where the mark was 1.5. The worst three are off by 2.5 to 3, and the conductivity itself typically by 22%. Of 21 pairs of their samples that differ clearly, 15 are in the right order. A twelfth impurity gave no result. It's much worse for dopants that give free carriers. For five in Si, 3C-SiC and GaN, the measured added resistivity is typically four times r²SCAN's, and can be far more, probably because the carriers' own scattering is left out. So these values aren't those of a crystal with that many free carriers. The change in the force constants is cut off beyond the nearest atoms, in every method alike. Against r²SCAN's own forces for a frozen sound wave, on ten dopants, that put the bonds' part of the scattering off by about 10% in the middle of the acoustic band, and by a typical factor of 1.5 (2.7 at worst) at the lowest frequencies tested, either way. Against published calculations of 12 defects, r²SCAN's added resistivity is within 40% for nine. For three shallow dopants it's about two to four times smaller than theirs, which we haven't explained."}, "results": {"r²SCAN": {"mean_conductivity_at_300_K_without_free_carriers_W_per_m_K": {"pure": 2250, "1e17 per cm³": 2240, "1e18 per cm³": 2110, "1e19 per cm³": 1540, "1e20 per cm³": 711, "1e21 per cm³": 286}, "defects_per_cm3_that_lower_it_by": {"a tenth": 1.8e+18, "half": 2.9e+19}, "with_1e20_defects_per_cm3": {"fall_at_300_K_percent": 68, "added_thermal_resistivity_at_300_K_m_K_per_kW": 0.96, "conductivity_at_300_K_with_part_of_the_scattering_W_per_m_K": {"the change of mass alone": 1010, "the change of the bonds alone": 874}, "other_conductivities_W_per_m_K": {"at 200 K": {"pure": 4770, "with_defects": 1500}, "at 400 K": {"pure": 1540, "with_defects": 548}, "at 600 K": {"pure": 964, "with_defects": 440}, "with boundaries that limit free paths to 20 nm, at 300 K": {"pure": 77.9, "with_defects": 61.8}, "with boundaries that limit free paths to 100 nm, at 300 K": {"pure": 314, "with_defects": 166}, "with boundaries that limit free paths to 1000 nm, at 300 K": {"pure": 1220, "with_defects": 361}}, "below_which_half_of_the_heat_is_carried_by_relaxation_times_at_300_K": {"frequency_THz": {"pure": 14}, "free_path_nm": {"pure": 500}}, "mean_scattering_rates_of_phonons_at_300_K_per_ns": {"4 THz": {"by_the_defects": 0.26, "by_their_mass_alone": 0.071, "by_their_bonds_alone": 0.18, "in_the_pure_crystal": 4.3}, "6 THz": {"by_the_defects": 1.6, "by_their_mass_alone": 0.42, "by_their_bonds_alone": 0.97, "in_the_pure_crystal": 8.7}, "8 THz": {"by_the_defects": 7.4, "by_their_mass_alone": 1.6, "by_their_bonds_alone": 3.4, "in_the_pure_crystal": 13}, "12 THz": {"by_the_defects": 310, "by_their_mass_alone": 18, "by_their_bonds_alone": 28, "in_the_pure_crystal": 19}, "16 THz": {"by_the_defects": 160, "by_their_mass_alone": 95, "by_their_bonds_alone": 200, "in_the_pure_crystal": 21}, "24 THz": {"by_the_defects": 100, "by_their_mass_alone": 56, "by_their_bonds_alone": 94, "in_the_pure_crystal": 40}}}, "lowest_resonance": {"frequency_THz": 12}, "the_guest's_neighbours": [{"to": "4 C", "distance_Å": 1.77, "stretching_constant_eV_per_Å2": 27.6}], "C's_neighbours_in_the_pure_crystal": [{"to": "4 C", "distance_Å": 1.54, "stretching_constant_eV_per_Å2": 13.8}], "principal_stiffnesses_against_moving_that_atom_alone_eV_per_Å2": {"Al": [43.5, 43.5, 43.5], "C in the pure crystal": [46.2, 46.2, 46.2]}}, "HSE06": {"mean_conductivity_at_300_K_without_free_carriers_W_per_m_K": {"pure": 2510, "1e17 per cm³": 2490, "1e18 per cm³": 2350, "1e19 per cm³": 1710, "1e20 per cm³": 796, "1e21 per cm³": 318}, "defects_per_cm3_that_lower_it_by": {"a tenth": 1.7e+18, "half": 2.9e+19}, "with_1e20_defects_per_cm3": {"fall_at_300_K_percent": 68, "added_thermal_resistivity_at_300_K_m_K_per_kW": 0.86, "conductivity_at_300_K_with_part_of_the_scattering_W_per_m_K": {"the change of mass alone": 1150, "the change of the bonds alone": 979}, "other_conductivities_W_per_m_K": {"at 200 K": {"pure": 5440, "with_defects": 1670}, "at 400 K": {"pure": 1700, "with_defects": 606}, "at 600 K": {"pure": 1060, "with_defects": 485}, "with boundaries that limit free paths to 20 nm, at 300 K": {"pure": 79.3, "with_defects": 63.1}, "with boundaries that limit free paths to 100 nm, at 300 K": {"pure": 323, "with_defects": 171}, "with boundaries that limit free paths to 1000 nm, at 300 K": {"pure": 1300, "with_defects": 378}}, "below_which_half_of_the_heat_is_carried_by_relaxation_times_at_300_K": {"frequency_THz": {"pure": 14}, "free_path_nm": {"pure": 580}}, "mean_scattering_rates_of_phonons_at_300_K_per_ns": {"4 THz": {"by_the_defects": 0.26, "by_their_mass_alone": 0.067, "by_their_bonds_alone": 0.18, "in_the_pure_crystal": 3.3}, "6 THz": {"by_the_defects": 1.6, "by_their_mass_alone": 0.39, "by_their_bonds_alone": 0.98, "in_the_pure_crystal": 6.9}, "8 THz": {"by_the_defects": 7.4, "by_their_mass_alone": 1.5, "by_their_bonds_alone": 3.4, "in_the_pure_crystal": 11}, "12 THz": {"by_the_defects": 320, "by_their_mass_alone": 16, "by_their_bonds_alone": 28, "in_the_pure_crystal": 17}, "16 THz": {"by_the_defects": 150, "by_their_mass_alone": 92, "by_their_bonds_alone": 200, "in_the_pure_crystal": 19}, "24 THz": {"by_the_defects": 110, "by_their_mass_alone": 55, "by_their_bonds_alone": 98, "in_the_pure_crystal": 38}}}, "lowest_resonance": {"frequency_THz": 12}, "the_guest's_neighbours": [{"to": "4 C", "distance_Å": 1.76, "stretching_constant_eV_per_Å2": 28.9}], "C's_neighbours_in_the_pure_crystal": [{"to": "4 C", "distance_Å": 1.53, "stretching_constant_eV_per_Å2": 15.6}], "principal_stiffnesses_against_moving_that_atom_alone_eV_per_Å2": {"Al": [44.0, 44.0, 44.0], "C in the pure crystal": [48.9, 48.9, 48.9]}}, "PBEsol": {"mean_conductivity_at_300_K_without_free_carriers_W_per_m_K": {"pure": 2220, "1e17 per cm³": 2210, "1e18 per cm³": 2090, "1e19 per cm³": 1540, "1e20 per cm³": 714, "1e21 per cm³": 281}, "defects_per_cm3_that_lower_it_by": {"a tenth": 1.9e+18, "half": 3e+19}, "with_1e20_defects_per_cm3": {"fall_at_300_K_percent": 68, "added_thermal_resistivity_at_300_K_m_K_per_kW": 0.95, "conductivity_at_300_K_with_part_of_the_scattering_W_per_m_K": {"the change of mass alone": 1030, "the change of the bonds alone": 874}, "other_conductivities_W_per_m_K": {"at 200 K": {"pure": 4770, "with_defects": 1480}, "at 400 K": {"pure": 1510, "with_defects": 552}, "at 600 K": {"pure": 934, "with_defects": 441}, "with boundaries that limit free paths to 20 nm, at 300 K": {"pure": 79.5, "with_defects": 63.3}, "with boundaries that limit free paths to 100 nm, at 300 K": {"pure": 319, "with_defects": 170}, "with boundaries that limit free paths to 1000 nm, at 300 K": {"pure": 1210, "with_defects": 364}}, "below_which_half_of_the_heat_is_carried_by_relaxation_times_at_300_K": {"frequency_THz": {"pure": 14}, "free_path_nm": {"pure": 490}}, "mean_scattering_rates_of_phonons_at_300_K_per_ns": {"4 THz": {"by_the_defects": 0.29, "by_their_mass_alone": 0.076, "by_their_bonds_alone": 0.2, "in_the_pure_crystal": 4.1}, "6 THz": {"by_the_defects": 1.8, "by_their_mass_alone": 0.44, "by_their_bonds_alone": 1.1, "in_the_pure_crystal": 8.2}, "8 THz": {"by_the_defects": 9.2, "by_their_mass_alone": 1.8, "by_their_bonds_alone": 3.9, "in_the_pure_crystal": 13}, "12 THz": {"by_the_defects": 320, "by_their_mass_alone": 21, "by_their_bonds_alone": 36, "in_the_pure_crystal": 19}, "16 THz": {"by_the_defects": 150, "by_their_mass_alone": 90, "by_their_bonds_alone": 200, "in_the_pure_crystal": 22}, "24 THz": {"by_the_defects": 95, "by_their_mass_alone": 53, "by_their_bonds_alone": 84, "in_the_pure_crystal": 42}}}, "lowest_resonance": {"frequency_THz": 12}, "the_guest's_neighbours": [{"to": "4 C", "distance_Å": 1.77, "stretching_constant_eV_per_Å2": 27.3}], "C's_neighbours_in_the_pure_crystal": [{"to": "4 C", "distance_Å": 1.54, "stretching_constant_eV_per_Å2": 14.2}], "principal_stiffnesses_against_moving_that_atom_alone_eV_per_Å2": {"Al": [41.6, 41.6, 41.6], "C in the pure crystal": [45.1, 45.1, 45.1]}}}, "agreement": "At 300 K, 1e20 of these defects per cm³ lower the mean conductivity by 68% in r²SCAN, 68% in HSE06 and 68% in PBEsol. So the methods agree closely on the added resistivity, whose largest value is 1.12 times the smallest. Beside that of the C that it replaces, the guest's mean stiffness is 6% lower in r²SCAN, 10% lower in HSE06 and 8% lower in PBEsol. In every method the changes of mass and of the bonds scatter about equally. The lowest resonance is at 12 THz in r²SCAN, 12 THz in HSE06 and 12 THz in PBEsol.", "structure": {"host": {"cell_in_Å": {"r²SCAN": {"a": 3.561}, "HSE06": {"a": 3.543}, "PBEsol": {"a": 3.555}}, "sites_in_r²SCAN": [["C", "8a", 0.125, 0.125, 0.125]], "origin_choice": 2, "starting_structure": "a measured one from the Crystallography Open Database"}, "the_guest's_place_in_r²SCAN_as_fractions_of_the_cell": [0.125, 0.125, 0.125], "nearby_atoms_in_r²SCAN_in_Å_from_the_guest_with_x_along_a_and_y_in_the_plane_of_a_and_b": [["Al", 0.0, 0.0, 0.0], ["C", 1.02, -1.02, 1.02], ["C", 1.02, 1.02, -1.02], ["C", -1.02, 1.02, 1.02], ["C", -1.02, -1.02, -1.02], ["C", -0.02, -1.81, -1.81], ["C", 1.81, 0.02, -1.81], ["C", 1.81, -1.81, 0.02], ["C", -0.02, 1.81, 1.81], ["C", -1.81, -1.81, -0.02], ["C", -1.81, 0.02, 1.81], ["C", 1.81, 1.81, -0.02], ["C", 0.02, 1.81, -1.81], ["C", -1.81, -0.02, -1.81], ["C", -1.81, 1.81, 0.02], ["C", 0.02, -1.81, 1.81], ["C", 1.81, -0.02, 1.81]]}, "notes": {"on all the methods": ["These values are for this defect alone, spread at random, with no clusters or precipitates. The higher concentrations may be far more than the crystal can dissolve.", "A charged defect comes with free carriers or with other defects that balance its charge, and their own scattering is left out, as is any heat that carriers conduct. For a shallow dopant, the free carriers can scatter more than the dopant does.", "Spin–orbit coupling is left out.", "In r²SCAN, the added resistivity at 1e20 per cm³ changes by 0.79% without the finest mesh of wavevectors, by relaxation times, and by 0.93% if the second neighbours' own force constants come from the strain alone.", "The pure crystal's own force constants and scattering rates were calculated once beforehand, in 65 core-hours, which the runs below leave out.", "VASP prints its BRMIX warning once in a charged cell's first, rough run, since that starts from neutral atoms' density. That one is harmless."]}, "run_times": ["r²SCAN relaxation in VASP (64 atoms): 108 s on 32 vCPUs (AMD EPYC).", "r²SCAN relaxation in VASP, 2 runs (64 to 216 atoms): 19 to 518 s each on 16 vCPUs (Intel Xeon).", "r²SCAN force constants in VASP, 2 runs (64 to 216 atoms): 218 to 1,331 s each on 16 vCPUs (Intel Xeon).", "the change in the force constants, and the supercell's stability, 4 runs: 1 to 3 s each on 4 vCPUs (AMD EPYC, Intel Xeon).", "the T-matrix, and the Boltzmann equation in phono3py, 3 runs: 304 to 530 s each on 16 vCPUs (AMD EPYC, Intel Xeon).", "the scattering's phase shifts, for any resonances, 3 runs: 103 to 113 s each on 16 vCPUs (AMD EPYC).", "HSE06 relaxation in VASP (64 atoms): 125 s on 16 vCPUs (Intel Xeon).", "HSE06 force constants in VASP (64 atoms): 282 s on 16 vCPUs (Intel Xeon).", "PBEsol relaxation in VASP (64 atoms): 28 s on 16 vCPUs (Intel Xeon).", "PBEsol force constants in VASP (64 atoms): 65 s on 16 vCPUs (Intel Xeon)."]}